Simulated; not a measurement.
{"formula": "W3MoSe4S4", "space_group": "P-6m2", "property": "refractive index and optical absorption", "method": {"name": "r²SCAN+rVV10 by independent particles, moved to HSE06's gap, without excitons, local fields, phonons or spin–orbit coupling", "program": "dft", "known_error": "In our tests on 54 crystals with direct gaps over 1.2 eV, it missed the refractive index measured below the gap by 3% on average, while Abbe numbers were about a quarter too high, and absorption near the edge was often only half the measured."}, "notes": ["Local fields would lower the index and the absorption most for light polarised perpendicular to its layers. In our tests on four layered semiconductors, that index less the one within the layers was 0.2 to 0.6 too high, so a large birefringence may be half the real one, and a small one many times too small or of the wrong sign. If p, d or f levels of W form a band edge, spin–orbit coupling mixes them, which can brighten a weak or forbidden transition, though not one that parity forbids, and can shrink the spread between polarisations.", "The remaining notes are on the crystal's structure and ground state.", "With spin–orbit coupling a gap in r²SCAN+rVV10 is usually too narrow, so it needn't be nearer the real one than the gap without."], "caution": "Some of these results are doubtful; see the notes after them.", "values": {"refractive_index_at_long_wavelengths": 3.47, "electronic_permittivity": 12.1, "refractive_index_at_589_nm": 4.25, "refractive_index_at_589_nm_by_polarisation": {"across c": 4.67, "along c": 3.26}, "birefringence_at_long_wavelengths": 0.726, "birefringence_at_589_nm": 1.403, "abbe_number": null, "onset_of_direct_absorption_at_1_per_μm_eV": 1.83, "onset_above_band_gap_eV": 0.98, "onset_of_direct_absorption_at_10_per_μm_eV": 2.2, "direct_absorption_at_589_nm_per_μm": 6.6, "efficiency_of_an_ideal_solar_cell_0.5_μm_thick_by_direct_absorption_percent": 10.4}, "structure": {"cell": {"a": 3.234, "c": 25.606}, "sites": [["W", "1a", 0, 0, 0], ["W", "2h", "1/3", "2/3", 0.2504], ["Mo", "1b", 0, 0, 0.5], ["Se", "2g", 0, 0, 0.1844], ["Se", "2g", 0, 0, 0.3164], ["S", "2h", "1/3", "2/3", 0.0602], ["S", "2h", "1/3", "2/3", 0.44]], "relaxed_in": "r²SCAN+rVV10", "starting_structure": "a calculated one from the Alexandria database"}, "ground_state": {"method": "r²SCAN+rVV10", "program": "dft", "energy_above_hull_meV_per_atom": 29, "magnetic_order": "none"}, "notes_on_the_results": {"notes": ["Every transition is moved up by 0.24 eV, which makes the least direct gap 0.90 eV, as in HSE06. The band gap in HSE06 is 0.85 eV, and without phonons nothing is absorbed between the two.", "The transition across r²SCAN+rVV10's least direct gap, at K, is forbidden or nearly so: its Kane energy 2|p|²/m is under 0.01 eV. The first transition at that point whose mean Kane energy is 1 eV or more lies 0.94 eV higher.", "Direct absorption that is under 1 per μm, but can still matter in a thick piece, begins at the least direct gap of 0.90 eV.", "Some polarisation reaches 1 per μm at 1.83 eV, and at 2.38 eV all of them do, a spread of 0.55 eV. By axis, it is first reached at 1.83 eV across c and 2.38 eV along c.", "Up to 8 eV, the mean ε₂, smoothed by 0.1 eV, has peaks of 16 at 3.1 eV, 13 at 4.9 eV and 14 at 6.1 eV.", "Light of 589 nm lies above the direct gap, so the index there is the real part of a complex one, which we haven't tested and which can change fast with the wavelength. The mean index rises by 0.1928 from 656 to 486 nm, for an Abbe number of 16.9, which doesn't count, since the crystal absorbs at or near those wavelengths.", "Sunlight (AM1.5G) offers 52.4 mA/cm² above the band gap of 0.85 eV, of which a film 500 nm thick on a mirror, with no reflection at its front, absorbs 20.9 by direct transitions. With only the radiative loss of a perfect absorber with that gap, a film's efficiency would be 10.4%.", "Spin–orbit coupling, which is left out, narrows the least direct gap by 0.30 eV, and may move the onsets by as much. The absorption at 589 nm could then be much stronger. A solar cell's efficiency could be far from this one.", "The onsets share the error of HSE06's gap. In our tests on 27 semiconductors to which it gave under 1 eV, HSE06 missed the measured gap by 0.2 eV on average.", "The remaining notes are on the crystal's structure and ground state.", "The crystal's relaxation moved far from the starting structure.", "The crystal's relaxation began in space group P3m1 with 12 atoms in the primitive cell, and ended within 0.03 Å of the higher symmetry of space group P-6m2.", "Another structure of this formula, one from the Materials Project in space group P3m1, lies 15 meV per atom below the crystal.", "At its size, the gap in r²SCAN+rVV10 is typically 20 to 40% too narrow, by our tests, and can be under half the real one."]}, "run_times": {"this_property": ["HSE06 single point with band energies (12 atoms, 162 k-points, bands at 1 k-point): 1.7 min on 16 vCPUs (Intel Xeon).", "HSE06 single point (12 atoms, 162 k-points): 78 s on 16 vCPUs (Intel Xeon).", "r²SCAN+rVV10 single point with independent-particle optics (12 atoms, 242 k-points, 138 bands, k·p interpolation between the k-points): 2.5 min on 4 vCPUs (Intel Xeon).", "r²SCAN+rVV10 single point with independent-particle optics (12 atoms, 242 k-points, 1 k-point for the optics, 38 empty bands): 95 s on 4 vCPUs (Intel Xeon).", "Together these used 64 vCPU-minutes."]}}